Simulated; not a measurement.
{"formula": "YbRh3C", "space_group": "Pm-3m", "property": "relaxed structure and formation energy", "method": {"name": "r²SCAN", "program": "dft", "known_error": "On alloys and other crystals with few anions or none in our tests, it missed measured formation enthalpies by 0.05 eV per atom and volumes by 1.5% on average."}, "notes": ["A learned potential took the relaxation's first steps, and DFT finished it. No distortion of lower symmetry was looked for, except any that an order of spins or orbitals brings, so the crystal may be unstable against one.", "The hull is built from a list of measured and predicted phases of these elements, in the same method. Most of those were relaxed by a learned potential and then loosely by DFT, which in a few left the potential's cell as it was.", "In our tests the cohesive energies of 22 transition metals missed by 0.4 eV per atom on average, and a compound carries its elements' errors in proportion.", "The states at the Fermi level are averaged over about 0.1 eV.", "The formation energy is relative to fcc Yb, fcc Rh and graphite.", "Our list of phases has no other structure of this formula, so none was compared.", "r²SCAN binds trivalent Yb too weakly, by about 0.6 eV for each Yb atom beyond its usual error, and divalent YbCl₂ by 0.4, in our tests against measurement. It also puts Yb's filled 4f levels too high, which narrows the gap of a compound of divalent Yb or closes it.", "r²SCAN can give a metal moments that are too large, or that the real one lacks, and can choose the wrong order."], "caution": "Some of these results are doubtful; see the notes after them.", "structure": {"cell": {"a": 4.132}, "sites": [["Yb", "1a", 0, 0, 0], ["Rh", "3c", 0, 0.5, 0.5], ["C", "1b", 0.5, 0.5, 0.5]], "relaxed_in": "r²SCAN", "before_relaxation": {"source": "a calculated one from the Materials Project", "space_group": "Pm-3m", "cell": {"a": 4.136}, "sites": [["Yb", "1a", 0, 0, 0], ["Rh", "3c", 0, 0.5, 0.5], ["C", "1b", 0.5, 0.5, 0.5]]}}, "values": {"formation_energy_eV_per_atom": -0.442, "energy_above_hull_meV_per_atom": 0, "cohesive_energy_eV_per_atom": 5.63, "band_gap_eV": 0.0, "states_at_fermi_level_per_eV_per_atom": 1.44, "unenhanced_sommerfeld_coefficient_mJ_per_K2_per_mol_of_atoms": 3.39, "density_g_per_cm3": 11.62, "volume_Å3_per_atom": 14.11, "magnetic_order": "antiferromagnetic", "kind_of_order_is_decided_in_this_method": false, "net_moment_μB_per_formula_unit": 0.0, "dimensions_of_bonding": 3, "is_polar": false, "nearest_neighbours_Å": {"Rh–C": 2.07, "Yb–Rh": 2.92}, "neighbours": {"Yb": "12 Rh at 2.92 Å [cuboctahedron]", "Rh": "2 C at 2.07 Å (180° apart), 4 Yb at 2.92 Å and 8 Rh at 2.92 Å", "C": "6 Rh at 2.07 Å [CRh₆ octahedron]"}, "lowest_mixture_of_other_formulas": [{"formula": "Yb2Rh6C", "space_group": "Fm-3m", "share_of_atoms": 0.9, "formation_energy_eV_per_atom": -0.451, "structure_is_by_analogy": true}, {"formula": "C", "share_of_atoms": 0.1}]}, "notes_on_the_results": {"notes": ["The relaxed crystal is itself among the listed phases, one from the Materials Project, and the Materials Project or the COD lists a sample in its space group.", "The magnetic order is undecided, since the states that were compared may fill their orbitals differently.", "Its bands and formation energy have no values with spin–orbit coupling, since the further runs for that didn't find the crystal's magnetic state again. Those runs have no gap, with the coupling or without it."]}, "run_times": {"relaxation_and_ground_state": ["r²SCAN single point, 9 runs: from 5 s (5 atoms, 500 k-points, light settings) to 3.2 min (10 atoms, 576 k-points, spin-polarised) on 4 vCPUs, summing to 5.6 min.", "r²SCAN relaxation (5 atoms, 500 k-points, spin-polarised, 5 steps): 48 s on 4 vCPUs (AMD EPYC).", "r²SCAN single point with band energies (10 atoms, 576 k-points, bands at 163 k-points, spin-polarised): 71 s on 16 vCPUs (AMD EPYC).", "r²SCAN single point with density of states (10 atoms, 175 k-points, 1,400-point k-mesh for the density of states, spin-polarised): 98 s on 16 vCPUs (AMD EPYC).", "r²SCAN+SOC single point with density of states (10 atoms, 175 k-points, 1,400-point k-mesh for the density of states): 3.8 min on 16 vCPUs (AMD EPYC).", "Together these used 2.2 vCPU-hours."]}}